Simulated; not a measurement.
{"formula": "C15H15IN2O4", "space_group": "Cc", "property": "band gap", "method": {"name": "HSE06, without phonons or spin–orbit coupling, but for the values that name the coupling", "program": "dft", "known_error": ""}, "notes": ["The change that spin–orbit coupling makes to the gap is from HSE06 made self-consistent with it.", "Coordinates of k are in the reciprocal axes of the conventional cell."], "structure": {"cell": {"a": 10.084, "b": 12.04, "c": 12.889, "beta": 102.81}, "sites": [["C", "4a", 0, 0.0119, 0], ["C", "4a", 0.0266, 0.3732, 0.8907], ["C", "4a", 0.0496, 0.0541, 0.8281], ["C", "4a", 0.1311, 0.0452, 0.0491], ["C", "4a", 0.1506, 0.3423, 0.5501], ["C", "4a", 0.1504, 0.2581, 0.2183], ["C", "4a", 0.1619, 0.2125, 0.3197], ["C", "4a", 0.1786, 0.088, 0.8787], ["C", "4a", 0.2204, 0.0829, 0.9892], ["C", "4a", 0.2664, 0.269, 0.1762], ["C", "4a", 0.2862, 0.1743, 0.376], ["C", "4a", 0.3256, 0.478, 0.8326], ["C", "4a", 0.3894, 0.2275, 0.2316], ["C", "4a", 0.4009, 0.1778, 0.3316], ["C", "4a", 0.4582, 0.4844, 0.3876], ["H", "4a", 0.0165, 0.0554, 0.7422], ["H", "4a", 0.0294, 0.3184, 0.0931], ["H", "4a", 0.1048, 0.2606, 0.5549], ["H", "4a", 0.0781, 0.4893, 0.5703], ["H", "4a", 0.0717, 0.2052, 0.3516], ["H", "4a", 0.0971, 0.4047, 0.752], ["H", "4a", 0.1627, 0.0412, 0.135], ["H", "4a", 0.1314, 0.3675, 0.4668], ["H", "4a", 0.2606, 0.3358, 0.5813], ["H", "4a", 0.2575, 0.3068, 0.0988], ["H", "4a", 0.2946, 0.137, 0.4537], ["H", "4a", 0.3006, 0.4783, 0.7457], ["H", "4a", 0.3227, 0.1068, 0.0288], ["H", "4a", 0.3287, 0.4558, 0.0116], ["H", "4a", 0.4776, 0.2353, 0.197], ["O", "4a", 0.0261, 0.2881, 0.164], ["O", "4a", 0.0493, 0.3902, 0.9889], ["O", "4a", 0.0909, 0.4199, 0.6103], ["O", "4a", 0.4169, 0.4755, 0.0611], ["N", "4a", 0.1185, 0.4044, 0.834], ["N", "4a", 0.2404, 0.4436, 0.8872], ["I", "4a", 0.3161, 0.1432, 0.7891]], "relaxed_in": "r²SCAN+rVV10", "starting_structure": "a measured one from the Crystallography Open Database"}, "values": {"band_gap_eV": 3.32, "gap_type": "indirect", "valence_top_at": "zone-boundary point k = (0, 1, 0)", "conduction_bottom_at": "Γ", "least_direct_gap_eV": 3.35, "least_direct_gap_at": "zone-boundary point k = (0, 1, 0)", "band_gap_with_spin_orbit_eV": 3.3, "least_direct_gap_with_spin_orbit_eV": 3.33}, "ground_state": {"method": "r²SCAN+rVV10", "program": "dft", "energy_above_hull_meV_per_atom": 256, "band_gap_eV": 2.6, "band_gap_with_spin_orbit_eV": 2.59, "magnetic_order": "none"}, "notes_on_the_results": {"notes": ["The remaining notes are on the crystal's structure and ground state.", "Its volume ends 6% smaller than in the measured structure from which it began. The calculation leaves out thermal and zero-point expansion."]}, "run_times": {"this_property": ["HSE06 single point with band energies (74 atoms, 18 k-points, bands at 4 k-points): 85 s on 32 vCPUs (Intel Xeon).", "HSE06 single point with band energies (74 atoms, 9 k-points, bands at 2 k-points): 76 s on 16 vCPUs (Intel Xeon).", "HSE06+SOC single point with band energies (74 atoms, 9 k-points, bands at 2 k-points): 7.2 min on 32 vCPUs (Intel Xeon).", "Together these used 5.0 vCPU-hours."]}}